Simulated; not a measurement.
{"film": "amorphous InGaZnO₄ (cooled at 270 K/ps)", "defect": "an added H₂ molecule", "method": "Plane-wave PAW DFT in our DFT code, at the one k-point (¼, ¼, ¼) and at the film's own fixed lattice. r²SCAN found the structures, with the middle of a smooth cutoff at 330 eV in the searches and then at 540 eV. HSE06, DD-PBE0 and HISS are single points at those structures, at 510 eV. DD-PBE0 has 1/ε∞ = 0.279 of exact exchange, by the film's calculated ε∞, and HISS is a double range-separated hybrid. An even number of electrons was relaxed without spin, and then tested for a lower magnetic state in r²SCAN, but in the hybrids only at saddles with a narrow gap. \"HSE06, relaxed\" is no single point, but has each structure converged again in HSE06. At each charge DFT relaxed starting structures about the site, and for a full shell that stayed there a learned potential proposed more. The lowest form at the site was taken, which needn't be the lowest in the cell. Where hops were searched, it then settled, step by step, into any lower minimum that it reaches with its electrons kept, either over less than 0.2 eV or, if that minimum is no hop away, by a way no higher than its lowest hop. Values are for the settled form unless they say otherwise. Only intact H₂ was searched, and a split pair may lie lower. Its turning is treated as a harmonic vibration, which is crude in a wide void. A formation energy has the Fermi level at the conduction edge, counts O from ½O₂ and H from ½H₂ at rest, and has Kumagai and Oba's correction for a charge's images. A level (q/q′) is the Fermi level at which those charges tie. Levels are counted from the same method's conduction edge in the perfect cell, with its atoms at rest, so a negative one is in the gap and a positive one in the band. A hop moves an O or H by over 1.5 Å to another site, or changes what an H is bonded to. It keeps any trapped electrons at every minimum and saddle on its way, and in r²SCAN has a barrier back of at least 0.15 eV. Its barrier is r²SCAN's highest saddle over the start, with no zero-point energy or correction for images. Where it has several, those within 0.1 eV of that one were tested too, and some lower ones, as where its prefactor is large. Its rate adds the waiting time over any of them that lengthens the wait by a quarter or more in some method. An untested one may still be the slowest. A rate is along that one way, and counts no time in any minimum but the start. A hop's end may fall further. A single hop may be undone, so these aren't the activation energies of diffusion. Rates are from harmonic transition-state theory with quantum modes and no thermal expansion, times Skodje and Truhlar's tunnelling factor for a parabolic barrier. A prefactor is one saddle's rate divided by exp(−barrier/kT), so it includes the zero-point energy, which the barrier leaves out. Every method's rate has r²SCAN's prefactor, in which any other mode within 15 cm⁻¹ of zero counts as 15. A site that has no such form, as one that traps nothing, has no value. A hop is a site's lowest of its sort in r²SCAN, even where the defect would sooner ionise. A site has no value where none of that sort was converged, and may have none where its search suggests a lower one, so those that have one needn't be typical. Nor has it one in a method in which the hop is shallow, with a filled level at its start or a counted saddle over the conduction edge or within 0.3 eV of it. Two sites of a cell that give the same values, as where they lead to one form, count once. Each quantity is over the sites that have it in all the methods shown, and a method that lacks over a fifth of its sites isn't shown. Sites are grouped by the metals about the vacant site, the hydroxyl's O or the hydride, and for a level about the O that was taken out.", "film's_making": "The film is modelled by 8 cubic, periodic and stoichiometric cells of 168 atoms, with no surface and no hydrogen of their own. A learned potential cooled each from a melt, at 270 K/ps from 1,900 to 700 K, at no pressure. r²SCAN relaxed the cells to zero pressure, though a cube keeps a shear stress of about 1 GPa, and aged them: it put a vacancy (neutral, and +2) or a proton at each O, or a hydride beside each metal atom, relaxed, undid that and relaxed again, and kept any form that was over 0.04 eV lower with no O–O or metal–metal bond. A wider search can still find lower ones. A sputtered or ALD film isn't made so, and its structure may differ.", "known_errors": {"levels": "At 34 sites r²SCAN's search was repeated with twice the effort and another seed. Of their 60 forms, 49 kept their energy within 0.05 eV. Seven came out lower, by up to 0.4 eV (about 30% of r²SCAN's gap), and four higher, by up to 0.75. Forms in five compositions were relaxed again in cells eight times as large, in r²SCAN at the lower cutoff and with no new search. Some bare vacancies then gave their electrons to the band, and fell by 0.4 to 1.5 eV (30% of r²SCAN's gap or more), so the small cell can hold forms that a film wouldn't. They were all three neutral ones whose filled level lay within 0.3 eV of the conduction edge, three of 13 from there to 0.7, and seven of nine at +1 within 0.6, but none of 13 deeper forms. With electrons kept at the defect, 39 levels moved by 0.05 eV (root mean square; 4% of that gap), and 81 formation energies by 0.06, but 20 others, in which more than five atoms move over 0.5 Å, by 0.18 (15%). At the same structures, 16 r²SCAN levels differed in VASP by 0.04 eV, and 40 formation energies by 0.07 (root mean squares; 3 and 5% of the gap). From each method's conduction edge, 29 levels lay on average 0.57 eV higher in r²SCAN than in the RPA with G₀W₀'s edge, and 0.40 higher in HSE06 (19 and 14% of G₀W₀'s gap). DD-PBE0's and HISS's differed from the RPA's by 2 and 5% of it (root mean squares), though their gaps are 17% wider.", "hops": "At 34 sites r²SCAN's search was repeated with twice the effort and another seed. Of their 50 lowest barriers, 37 stayed within 0.05 eV. The rest moved by a median of 24%, and three several-fold, mostly as the defect began in another form. At the full cutoff and with opposite finite differences, 12 hops' r²SCAN prefactors moved by 0.08 of a decade (root mean square; 20%), but the harmonic approximation itself wasn't tested. Converged again in cells eight times as large, in r²SCAN at the lower cutoff, 61 barriers moved by 0.10 eV (root mean square; 12% of their mean), and most where the defect rearranges the film widely. Nine more had saddles whose filled level lay over r²SCAN's conduction edge or within 0.3 eV of it, and at least four of those ionised. Even with their electrons kept at the defect, the nine fell by 25% on average (17% in HSE06 at those structures), and two by over 75%. At the same structures, 31 r²SCAN barriers differed in VASP by 0.05 eV (root mean square; 6%). Against the RPA at the same structures, 36 barriers of defects with H were on average 12% lower in r²SCAN, and 7 to 8% in HSE06 and DD-PBE0, while HISS's scattered by 12%. For 24 of bare vacancies, the root mean square difference was 5% in HSE06 and DD-PBE0, 10% in r²SCAN and 14% in HISS."}, "lab_check": {"levels": "We found no measured energy of H₂ in such a film, so that is unchecked. In crystalline ZnO, r²SCAN's harmonic H–H stretch was 1.4% under the one that measured lines imply.", "hops": "We found no measured barrier or rate that is known to be this defect's, so these values are unchecked. Models of films' anneals and transistors' drift that were built on like calculations have missed their tests against measurements."}, "density_g/cm³": 5.75, "sites": "8 in 8 cells, each chosen beside its cell's widest void", "mean_gap_eV": {"r²SCAN": 1.31, "HSE06": 2.42, "DD-PBE0": 3.4, "HISS": 3.32, "HSE06, relaxed": 2.48}, "the formation energy at charge 0, where H₂ stays whole, in eV": {"sites": 7, "mean": {"r²SCAN": 0.04, "HSE06": 0.16, "DD-PBE0": 0.15, "HISS": 0.11, "HSE06, relaxed": 0.16}, "standard_deviation": {"r²SCAN": 0.13, "HSE06": 0.13, "DD-PBE0": 0.12, "HISS": 0.1, "HSE06, relaxed": 0.12}, "least": {"r²SCAN": -0.12, "HSE06": -0.04, "DD-PBE0": -0.04, "HISS": -0.06, "HSE06, relaxed": -0.04}, "most": {"r²SCAN": 0.27, "HSE06": 0.35, "DD-PBE0": 0.33, "HISS": 0.24, "HSE06, relaxed": 0.34}}, "the barrier of the lowest hop found at charge 0 (H₂ moves to another place), in eV": {"sites": 7, "mean": {"r²SCAN": 0.69, "HSE06": 0.68, "DD-PBE0": 0.67, "HISS": 0.69, "HSE06, relaxed": 0.68}, "standard_deviation": {"r²SCAN": 0.46, "HSE06": 0.49, "DD-PBE0": 0.48, "HISS": 0.5, "HSE06, relaxed": 0.49}, "least": {"r²SCAN": 0.25, "HSE06": 0.17, "DD-PBE0": 0.16, "HISS": 0.12, "HSE06, relaxed": 0.17}, "most": {"r²SCAN": 1.48, "HSE06": 1.5, "DD-PBE0": 1.48, "HISS": 1.49, "HSE06, relaxed": 1.5}}, "log10 of the rate per second of the lowest hop found at charge 0 (H₂ moves to another place), at 100 °C": {"sites": 7, "mean": {"r²SCAN": 2.8, "HSE06": 2.9, "DD-PBE0": 2.9, "HISS": 2.7, "HSE06, relaxed": 2.9}, "standard_deviation": {"r²SCAN": 7.0, "HSE06": 7.3, "DD-PBE0": 7.2, "HISS": 7.4, "HSE06, relaxed": 7.3}}, "log10 of the rate per second of the lowest hop found at charge 0 (H₂ moves to another place), at 250 °C": {"sites": 7, "mean": {"r²SCAN": 5.5, "HSE06": 5.6, "DD-PBE0": 5.6, "HISS": 5.4, "HSE06, relaxed": 5.6}, "standard_deviation": {"r²SCAN": 5.1, "HSE06": 5.3, "DD-PBE0": 5.3, "HISS": 5.4, "HSE06, relaxed": 5.3}}, "log10 of the rate per second of the lowest hop found at charge 0 (H₂ moves to another place), at 400 °C": {"sites": 7, "mean": {"r²SCAN": 7.0, "HSE06": 7.1, "DD-PBE0": 7.1, "HISS": 6.9, "HSE06, relaxed": 7.0}, "standard_deviation": {"r²SCAN": 4.1, "HSE06": 4.2, "DD-PBE0": 4.2, "HISS": 4.3, "HSE06, relaxed": 4.2}}, "the barrier of the lowest hop found at charge 0 (from H₂ to one H on metal and a hydroxyl), in eV": {"sites": 6, "mean": {"r²SCAN": 0.45, "HSE06": 0.47, "DD-PBE0": 0.49, "HISS": 0.57, "HSE06, relaxed": 0.47}, "standard_deviation": {"r²SCAN": 0.17, "HSE06": 0.16, "DD-PBE0": 0.16, "HISS": 0.17, "HSE06, relaxed": 0.15}, "least": {"r²SCAN": 0.27, "HSE06": 0.32, "DD-PBE0": 0.34, "HISS": 0.45, "HSE06, relaxed": 0.34}, "most": {"r²SCAN": 0.72, "HSE06": 0.73, "DD-PBE0": 0.75, "HISS": 0.88, "HSE06, relaxed": 0.74}}, "log10 of the rate per second of the lowest hop found at charge 0 (from H₂ to one H on metal and a hydroxyl), at 100 °C": {"sites": 6, "mean": {"r²SCAN": 6.7, "HSE06": 6.4, "DD-PBE0": 6.2, "HISS": 5.1, "HSE06, relaxed": 6.4}, "standard_deviation": {"r²SCAN": 2.0, "HSE06": 1.9, "DD-PBE0": 1.9, "HISS": 2.0, "HSE06, relaxed": 1.9}}, "log10 of the rate per second of the lowest hop found at charge 0 (from H₂ to one H on metal and a hydroxyl), at 250 °C": {"sites": 6, "mean": {"r²SCAN": 8.1, "HSE06": 7.9, "DD-PBE0": 7.8, "HISS": 7.0, "HSE06, relaxed": 7.9}, "standard_deviation": {"r²SCAN": 1.5, "HSE06": 1.4, "DD-PBE0": 1.4, "HISS": 1.5, "HSE06, relaxed": 1.4}}, "log10 of the rate per second of the lowest hop found at charge 0 (from H₂ to one H on metal and a hydroxyl), at 400 °C": {"sites": 6, "mean": {"r²SCAN": 8.9, "HSE06": 8.8, "DD-PBE0": 8.7, "HISS": 8.0, "HSE06, relaxed": 8.8}, "standard_deviation": {"r²SCAN": 1.2, "HSE06": 1.1, "DD-PBE0": 1.1, "HISS": 1.2, "HSE06, relaxed": 1.1}}}